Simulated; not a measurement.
{"formula": "Zr2InN", "space_group": "P6_3/mmc", "property": "barrier to an atom's migration", "of": {"atom": "N", "mechanism": "interstitial", "path": "the easiest that leads in all three directions"}, "method": {"name": "r²SCAN in a supercell, on paths from nudged elastic bands in the learned potential PET-OMat", "program": "The DFT code, with UPET 0.3.1 and ASE 3.30 for the paths"}, "notes": ["The barrier is the least energy, above the lowest form of one isolated interstitial, at which the hops that were found join into one network in three directions. The energy to make the interstitial, its binding to other defects, and zero-point motion are left out.", "Each energy has its own size correction, for the strain between the defect and its periodic copies, which the potential finds in a cell of 288 atoms.", "Within one search, any second potential only recalculates the energies, with no atom moved, and its figures aren't given here.", "The search follows a limited number of forms and hops, and can miss a lower path.", "Fixed settings of the search for hops, unless a run says otherwise: BFGS relaxes the defect's forms to 0.015 eV/Å or for 150 steps, whichever comes first. A band starts with 5 to 9 images between its ends, and has springs of 1 eV/Å² and the improved tangent. FIRE moves it to 0.3 eV/Å or for 25 steps, and then, with its top image climbing and looser limits for the others, to 0.04 eV/Å or for 80 steps. A band that passes a resting place is split there. A top image that hasn't settled is then moved on its own, by BFGS. A hop is given up if its ends relax to other places, if over 0.12 eV/Å is left on its top image, or if an atom jumps over 2.2 Å between images. In a larger cell BFGS relaxes each form and saddle to 0.01 eV/Å or for 110 steps, with a saddle kept from moving along its band. Any band still running 120 minutes into the search is stopped, and so is any relaxation at 180 minutes.", "Fixed settings of DFT's correction of a hop: it takes up to 10 quasi-Newton steps, which start from the potential's force constants and move no atom over 0.2 Å. They end once the next is predicted to change the energy by under 0.02 eV, or 0.06 after the last that is allowed, and that change is added. A saddle whose first forces reach 0.15 eV/Å (rms) is also tested by a step off it, if any step is left."], "values": {"barrier_in_all_three_directions_eV": 2.63, "hops_calculated_in_DFT": [{"between": "form A and form B", "length_Å": 3.48, "saddle_above_the_lowest_form_eV": 2.34}, {"between": "form A and form B", "length_Å": 4.79, "saddle_above_the_lowest_form_eV": 2.35}, {"between": "form A and form A", "length_Å": 3.2, "direction": "along c", "saddle_above_the_lowest_form_eV": 2.37}, {"between": "form A and form B", "atoms_move_by_Å": [2.85, 2.4], "saddle_above_the_lowest_form_eV": 2.63}, {"between": "form A and form A", "atoms_move_by_Å": [2.85, 2.85], "saddle_above_the_lowest_form_eV": 2.64}, {"between": "form B and form B", "atoms_move_by_Å": [2.4, 2.4], "saddle_above_the_lowest_form_eV": 3.08}], "neighbours_of_the_atom_that_moves_farthest": {"at_the_limiting_saddle": "3 Zr at 1.98 to 2.31 Å, 2 more Zr at 2.55 to 2.79 Å and 1 In at 2.88 Å", "nearest_other_atom_there": "N at 2.44 Å", "nearest_Zr_there_had_they_not_moved": "1.65 to 2.58 Å"}, "size_correction_in_the_barrier_eV": -0.14, "by_the_learned_potential_alone": {"barrier_in_all_three_directions_eV": 2.32, "energies_along_the_limiting_hop_without_size_correction_eV": [0.0, 0.99, 2.12, 2.46, 2.37, 1.33, 0.61], "limiting_hop_bows_by_Å": 0.2}}, "structure": {"cell": {"a": 3.29, "c": 14.915}, "sites": [["Zr", "4f", "1/3", "2/3", 0.5839], ["In", "2c", "1/3", "2/3", 0.25], ["N", "2a", 0, 0, 0]], "relaxed_in": "r²SCAN", "starting_structure": "a calculated one from the Materials Project"}, "ground_state": {"method": "r²SCAN", "program": "dft", "energy_above_hull_meV_per_atom": 0, "magnetic_order": "none"}, "notes_on_the_results": {"notes": ["The supercell has 72 atoms and repeats every 9.9 Å, with the crystal's lattice held. The interstitial is neutral, since the crystal is a metal. PET-MAD was tried first, but didn't reach the saddle of a hop that might decide the barrier.", "The potential's own values, the hops' lengths and the size corrections come from structures that the learned potential PET-OMat relaxed and DFT didn't. The potential was trained on PBE.", "As the potential relaxes it, without DFT, the interstitial can rest in several forms. Form A is at (0.33, 0.67, 0.14), with 1 In at 2.04 Å and 3 Zr at 2.08 Å. Form B, which is 0.61 eV higher, is at (0.00, 0.00, 0.16), with 3 Zr at 2.16 Å and 3 In at 2.43 Å.", "On the potential's interstitial and saddle, r²SCAN found forces of 0.14 eV/Å (rms). Relaxing them in r²SCAN moved atoms by up to 0.26 Å. That took 1 step for the interstitial and 6 steps for the saddle.", "The easiest path, which crosses the crystal in the ab plane, takes 1.21 eV, by a calculation that rests partly on structures which only the potential PET-MAD relaxed."]}, "run_times": {"this_property": ["The learned potential PET-MAD, relaxations and nudged elastic bands for an interstitial's hops (73 atoms, at least 16 paths, minima and saddles relaxed again with 289 atoms): 53 min on 16 vCPUs (AMD EPYC).", "The learned potential PET-OMat, relaxations and nudged elastic bands for an interstitial's hops (73 atoms, at least 13 paths, minima and saddles relaxed again with 289 atoms): 34 min on 16 vCPUs (AMD EPYC).", "The learned potential PET-OMat, finite-difference Hessian to precondition DFT's steps, 7 runs (73 atoms): 34 to 48 s each on 4 vCPUs (AMD EPYC), summing to 4.6 min.", "r²SCAN single point, 24 runs (73 atoms, 75 k-points): 44 s to 3.4 min each on 16 vCPUs, summing to 48 min.", "Together these used 36 vCPU-hours."]}}